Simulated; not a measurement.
{"formula": "HgAl2Se4", "space_group": "I-4", "property": "Seebeck coefficient against doping and temperature", "of": {"carriers": "electrons"}, "method": {"name": "Boltzmann equation at a constant relaxation time, on r²SCAN's bands with spin–orbit coupling", "program": "The DFT code and BoltzTraP2 26.3.1", "known_error": "In our only tests with gaps over 1 eV in r²SCAN, on three oxides and TiCoSb, whose gaps reach 2.2 eV, it fell short of all 14 measured coefficients, typically by a third."}, "notes": ["BoltzTraP2 interpolated the bands from 227 k-points that symmetry leaves distinct, and misses further points near the edges by about 1 meV.", "Each mass is that of one parabolic band with as many electrons and the same conductivity or Seebeck coefficient.", "The values without an axis are for grains of all orientations side by side.", "While one sign of carrier conducts, the coefficient depends on how the relaxation time changes with energy, and not on its length. The second set of values has scattering in proportion to the density of states, which in doped crystals missed measurements by more, nearly always falling short, and sometimes had the wrong sign.", "Doping only moves the Fermi level in the static crystal's bands, which is crude at 10²¹ per cm³. Phonon drag and polarons are left out, and whether the crystal can be so doped or so heated isn't calculated.", "The remaining notes are on the crystal's structure and ground state.", "The gap in r²SCAN is typically 20 to 30% too narrow, by our tests.", "With spin–orbit coupling a gap in r²SCAN is usually too narrow, so it needn't be nearer the real one than the gap without."], "caution": "Some of these results are doubtful; see the notes after them.", "structure": {"cell": {"a": 5.811, "c": 10.819}, "sites": [["Hg", "2a", 0, 0, 0], ["Al", "2b", 0, 0, 0.5], ["Al", "2c", 0, 0.5, 0.25], ["Se", "8g", 0.2279, 0.2307, 0.6377]], "relaxed_in": "r²SCAN", "starting_structure": "a measured one from the Crystallography Open Database"}, "values": {"net_doping_per_cm3": [1e+18, 1e+19, 1e+20, 1e+21], "seebeck_coefficient_microvolt_per_K": {"300 K": [-293, -121, -34, null], "600 K": [-385, -198, -74, null], "900 K": [-449, -258, -119, null]}, "seebeck_coefficient_with_scattering_by_density_of_states_microvolt_per_K": {"300 K": [-241, -81, -8, null], "600 K": [-328, -144, -16, null], "900 K": [-380, -189, -34, null]}, "seebeck_coefficient_by_axis_microvolt_per_K": {"a": {"300 K": [-293, -121, -34, null], "600 K": [-386, -199, -76, null], "900 K": [-450, -260, -123, null]}, "c": {"300 K": [-292, -120, -32, null], "600 K": [-383, -196, -68, null], "900 K": [-442, -250, -103, null]}}, "conductivity_over_relaxation_time_1e18_per_ohm_m_s": {"300 K": [0.13, 1.3, 9.7, null], "600 K": [0.12, 1.2, 9.5, null], "900 K": [0.11, 1.1, 9.0, null]}, "conductivity_over_relaxation_time_by_axis_1e18_per_ohm_m_s": {"a": {"300 K": [0.16, 1.5, 12, null], "600 K": [0.15, 1.4, 11, null], "900 K": [0.13, 1.3, 11, null]}, "c": {"300 K": [0.086, 0.81, 5.9, null], "600 K": [0.078, 0.75, 5.7, null], "900 K": [0.07, 0.68, 5.3, null]}}, "fermi_level_above_the_conduction_band_bottom_eV": {"300 K": [-0.02, 0.07, 0.31, null], "600 K": [-0.1, 0.04, 0.3, null], "900 K": [-0.21, -0.01, 0.27, null]}, "conductivity_mass_in_electron_masses": {"300 K": [0.21, 0.22, 0.29, null], "600 K": [0.23, 0.24, 0.3, null], "900 K": [0.25, 0.26, 0.31, null]}, "seebeck_mass_in_electron_masses": {"300 K": [0.21, 0.21, 0.24, null], "600 K": [0.22, 0.22, 0.28, null], "900 K": [0.24, 0.24, 0.32, null]}, "highest_power_factor_over_relaxation_time_1e10_W_per_m_K2_s": {"300 K": 3.0, "600 K": 11, "900 K": 21}, "doping_at_that_power_factor_per_cm3": {"300 K": 3e+20, "600 K": 3e+20, "900 K": 4e+20}, "seebeck_coefficient_at_that_power_factor_microvolt_per_K": {"300 K": -37, "600 K": -67, "900 K": -92}, "with_a_coefficient_of_at_least_100_microvolt_per_K": {"highest_power_factor_over_relaxation_time_1e10_W_per_m_K2_s": {"300 K": 1.9, "600 K": 5.2, "900 K": 18}, "doping_at_that_power_factor_per_cm3": {"300 K": 8e+18, "600 K": 3e+19, "900 K": 2e+20}, "seebeck_coefficient_at_that_power_factor_microvolt_per_K": {"300 K": -133, "600 K": -130, "900 K": -101}}, "gap_of_these_bands_eV": 1.82}, "ground_state": {"method": "r²SCAN", "program": "dft", "energy_above_hull_meV_per_atom": 0, "magnetic_order": "none"}, "notes_on_the_results": {"notes": ["The bands have a gap of 1.82 eV, against a gap of 1.94 eV without spin–orbit coupling.", "Within 0.3 eV of their bottom, the conduction bands have minima at Γ (one valley).", "A null Seebeck coefficient at one doping is where the Fermi level would lie over 0.5 eV beyond the gap, which wasn't calculated.", "The highest power factor is sought among the dopings of 10¹⁷ to 10²¹ per cm³ that give the coefficient the carriers' own sign, and leave the Fermi level within 0.5 eV of the gap. At 300, 600 and 900 K it is still rising at one of those limits. At 300, 600 and 900 K its coefficient is under 100 μV/K in size, so the carriers' own conduction of heat would leave a poor thermoelectric.", "The remaining notes are on the crystal's structure and ground state.", "Learned potentials relaxed some other structures of this formula and put them higher, and DFT didn't calculate them, so one may still be lower."]}, "run_times": {"this_property": ["r²SCAN+SOC single point with band energies, 4 runs (7 atoms, 4×4×4 k-mesh): from 8 s (bands at 15 k-points) to 45 s (bands at 159 k-points) on 16 vCPUs (Intel Xeon), summing to 77 s.", "BoltzTraP2, band interpolation and Boltzmann transport (7 atoms, 12 bands, 227 irreducible k-points): 11 s on 4 vCPUs (Intel Xeon).", "BoltzTraP2, band interpolation and search for valleys (7 atoms, 12 bands, 227 irreducible k-points): 10 s on 4 vCPUs (Intel Xeon).", "Together these used 22 vCPU-minutes."]}}